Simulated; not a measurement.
{"formula": "Sc2Ni3Rh3", "space_group": "Pmmm", "property": "relaxed structure and formation energy", "method": {"name": "r²SCAN", "program": "dft", "known_error": "On magnetic metals in our tests, it missed measured formation enthalpies by 0.08 eV per atom and volumes by 2% on average. Its competing phases and elements may have used any of our builds. Put on one zero, their energies agreed within 0.13 meV per atom in nine of ten, but about one magnetic run in fifty ended in another state."}, "notes": ["A learned potential took the relaxation's first steps, and DFT finished it. No distortion of lower symmetry was looked for, except any that an order of spins or orbitals brings, so the crystal may be unstable against one.", "The hull is built from a list of measured and predicted phases of these elements, in the same method. Most of those were relaxed by a learned potential and then loosely by DFT, which in a few left the potential's cell as it was.", "In our tests the cohesive energies of 22 transition metals missed by 0.4 eV per atom on average, and a compound carries its elements' errors in proportion.", "The states at the Fermi level are averaged over about 0.1 eV.", "A label such as Ni1 counts that element's sites, in the structure's order.", "The formation energy is relative to hcp Sc (ferromagnetic in r²SCAN, unlike the real metal; the moments lower that metal by about 40 meV per Sc atom), ferromagnetic fcc Ni and fcc Rh.", "Our list of phases has no other structure of this formula, so none was compared.", "r²SCAN can give a metal moments that are too large, or that the real one lacks, and can choose the wrong order."], "values": {"formation_energy_eV_per_atom": -0.509, "energy_above_hull_meV_per_atom": 55, "cohesive_energy_eV_per_atom": 5.3, "band_gap_eV": 0.0, "states_at_fermi_level_per_eV_per_atom": 0.78, "unenhanced_sommerfeld_coefficient_mJ_per_K2_per_mol_of_atoms": 1.84, "density_g_per_cm3": 8.68, "volume_Å3_per_atom": 13.75, "magnetic_order": "ferromagnetic", "kind_of_order_is_decided_in_this_method": true, "net_moment_μB_per_formula_unit": 2.51, "dimensions_of_bonding": 3, "is_polar": false, "nearest_neighbours_Å": {"Ni–Ni": 2.63, "Ni–Rh": 2.65, "Sc–Rh": 2.65}, "neighbours": {"Sc": "6 Rh (2 at 2.65, 2 at 2.67 and 2 at 2.69 Å) and 6 Ni (2 at 2.67 and 4 at 2.73 Å) [cuboctahedron]", "Ni1": "4 Ni at 2.63 Å, 4 Sc at 2.67 Å and 4 Rh at 2.73 Å [cuboctahedron]", "Ni2": "2 Ni at 2.63 Å, 6 Rh (2 at 2.65, 2 at 2.69 and 2 at 2.71 Å) and 4 Sc at 2.73 Å [cuboctahedron]", "Rh1": "8 Ni (4 at 2.65 and 4 at 2.73 Å) and 4 Sc at 2.65 Å [cuboctahedron]", "Rh2": "4 Sc at 2.67 Å, 4 Ni at 2.71 Å and 4 Rh at 2.73 Å [cuboctahedron]", "Rh3": "4 Sc at 2.69 Å, 4 Ni at 2.69 Å and 4 Rh at 2.73 Å [cuboctahedron]"}, "shortest_distances_of_other_pairs_Å": {"Sc–Sc": 3.67}, "lowest_mixture_of_other_formulas": [{"formula": "ScRh", "space_group": "Pm-3m", "share_of_atoms": 0.375, "formation_energy_eV_per_atom": -1.075, "structure_is_from": "the Materials Project"}, {"formula": "Ni", "share_of_atoms": 0.375}, {"formula": "ScRh3", "space_group": "Pm-3m", "share_of_atoms": 0.25, "formation_energy_eV_per_atom": -0.646, "structure_is_from": "the Materials Project"}], "energy_above_that_mixture_meV_per_atom": 55}, "structure": {"cell": {"a": 3.831, "b": 3.883, "c": 7.393}, "sites": [["Sc", "2q", 0, 0, 0.248], ["Ni", "1e", 0, 0.5, 0], ["Ni", "2t", 0.5, 0.5, 0.2436], ["Rh", "1b", 0.5, 0, 0], ["Rh", "1d", 0.5, 0, 0.5], ["Rh", "1g", 0, 0.5, 0.5]], "relaxed_in": "r²SCAN", "before_relaxation": {"source": "a calculated one from the Alexandria database", "space_group": "Pmmm", "cell": {"a": 3.885, "b": 3.897, "c": 7.461}, "sites": [["Sc", "2q", 0, 0, 0.2473], ["Ni", "1e", 0, 0.5, 0], ["Ni", "2t", 0.5, 0.5, 0.2448], ["Rh", "1b", 0.5, 0, 0], ["Rh", "1d", 0.5, 0, 0.5], ["Rh", "1g", 0, 0.5, 0.5]]}}, "run_times": {"relaxation_and_ground_state": ["The learned potential PET-OMat, first guess at the structure, which DFT may not use (8 atoms): 6 s on 4 vCPUs (AMD EPYC).", "r²SCAN single point, 15 runs (8 atoms): from 13 s (392 k-points, light settings) to 27 s (392 k-points, spin-polarised, light settings) on 4 vCPUs (AMD EPYC), summing to 5.3 min.", "r²SCAN single point (8 atoms, 800 k-points, spin-polarised): 14 s on 16 vCPUs (AMD EPYC).", "r²SCAN relaxation, 2 runs (8 atoms, 392 k-points, 5 steps): 9 s and 15 s (spin-polarised) on 16 vCPUs (AMD EPYC).", "r²SCAN single point with band energies (8 atoms, 800 k-points, bands at 342 k-points, spin-polarised): 22 s on 16 vCPUs (AMD EPYC).", "Together these used 38 vCPU-minutes."]}}